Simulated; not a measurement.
{"subject": "A step of wet etching: the Hf–O bond of Hf(OSiH₃)₂(OH)–OSiH₃, attacked in water by H₃PO₄, with 3 further water molecules", "context": "The cluster is a free molecule that stands for one site of a silicate of Hf, with no lattice to hold it. A metal starts with at most four neighbours here, fewer than it has in many solids, and so may react far more easily than its film. Its levels include its uptake of water, which is taken to be fast, so they aren't like for like with a nonmetal's. It can take up only the case's own few waters, which it shares with any second metal, so it may still have too few. The etchant is met in hot phosphoric acid. Clusters and etchants are crossed systematically, so this needn't be a workable etch, and one step's rate isn't a film's etch rate.", "cluster_smiles": "[OH][Hf:1]([O][SiH3])([O][SiH3])[O:2][SiH3]", "etchant_smiles": "[OH:3]P(O)(O)=O", "numbered_atoms": "1 is the centre, 2 leaves it, and 3 or an atom like it attacks. Protons on N, O, S and halogens are free to move, so the names are of the starting forms.", "total_charge": 0, "method": {"search": "A learned potential (OrbMol-v2), with a correction for the solvent that we fitted to DFT, searched at random for the complexes, intermediates and saddles, with protons passing directly or by way of the other molecules. It kept only paths on which the named etchant breaks the named bond, though a water may bind the centre too, and which leave the cluster's other bonds whole. So an attack by another of the molecules, on another bond or on a capping group may be faster. It also left out structures with a further bridge to a metal, which can be much lower. Most of that search ran on a quicker network that we taught to copy the potential, which then refined the lowest. A second search tried more of the waters on each metal, and other ways of sharing them and their protons, at the minima and saddles of the likelier paths, and a third did so again at those that then seemed to decide the barrier. DFT converged those that seemed clearly lower, and ωB97M-V chose among them. B3LYP-D4 binds each of a metal's ligands about 10 kJ/mol more weakly than ωB97M-V. That, and its liking for H₃O⁺, were then allowed for in choosing those forms, the paths and the side wells. All structures are closed shells, so no path by way of radicals, or of the solid's own electrons and holes, was searched.", "structures_and_vibrations": "B3LYP-D4 in PySCF, in a C-PCM continuum of water with SMD's radii (but at least 2 Å for metals), then converged the lowest candidates, followed each saddle downhill to both its ends by relaxations in short steps, and gave the vibrations, by differences of its forces. Its basis is def2-SVP on H to F, and def2-TZVP on heavier atoms without the main groups' f functions, with diffuse functions on N, chalcogens and halogens. Every structure, vibration and energy here is from DFT or beyond. ", "energies": "Final energies are single points by PySCF, in the def2-TZVPD basis with density fitting, in SMD's continuum of water at 25 °C, with SMD18's radii for Br and I and at least 2 Å for each metal. Elements past Kr have def2's scalar-relativistic core potentials, and there is no other relativity, no spin–orbit coupling and no counterpoise correction. The second continuum is C-PCM, with 1.2 times the van der Waals radii (1.32 Å for H, and at least 2.4 Å for metals) and no surface tensions. The values in a vacuum are on the same structures. There most ions with two or more negative charges don't bind their last electrons, which only the basis holds in. CCSD(T) is a composite estimate of its basis limit in a vacuum, with ωB97M-V's solvation energy added: Hartree–Fock in quadruple zeta, MP2's correlation extrapolated from triple and quadruple zeta (both by PySCF), and Psi4's DLPNO-CCSD(T) less its local MP2 in triple zeta, with its normal cut-offs, but for a tight one on pairs and looser ones on triples. The bases are jun-cc-pV(n+d)Z for H, B to F and Al to Cl, cc-pwCVnZ for the d block, and aug-cc-pwCVnZ less its highest diffuse shell for the heavier p block, with core potentials from Cu on. The d block's outer cores and the heavier p block's d shells are correlated, and other cores are frozen. On 14 small reactions of ours, the local approximation was 0.014 eV (0.6% of their mean size) from canonical CCSD(T) on average, and at most 0.04 eV (3%), and bound every complex a little too weakly.", "charges_and_bond_orders": "Charges, Wiberg's bond orders (both in intrinsic atomic orbitals) and frontier levels are ωB97M-V's in SMD. Atoms are numbered by their lines in that point's own structure, and angles are in degrees.", "free_energies": "A free energy adds to each method's energy the zero-point and thermal terms of a rigid rotor and harmonic oscillator, with Grimme's free-rotor entropy for soft modes, at 1 mol/L. Each state is the lowest arrangement that was found for it, with no symmetry number or entropy of conformers, so values are for one bond. Changes of conformer and of hydrogen bonds, the moves of protons away from an intermediate's centre or within the reactants' and products' complexes, and a metal's uptake of water are all taken to be fast.", "barriers_and_rates": "The barrier is the largest rise in free energy along the path, from the separate reactants, their complex, or any intermediate that is reached before that rise's top. B3LYP-D4, with estimated thermal terms, judges which minima off the path are so reached. But where such a minimum seemed deep enough to raise the barrier, and its way in lay within about 30 kJ/mol of that top, ωB97M-V at 25 °C settles it for all methods. Every method's barrier is along the path that is lowest by ωB97M-V, which needn't be its own lowest. Rates are Eyring's, with no tunnelling or recrossing. The continuum is that of pure water at 25 °C at every temperature, which is a rough stand-in for a hot or concentrated bath, and its own entropy is counted in the energy. Bringing molecules together costs a gas's entropy here, so a barrier from the separate reactants probably grows too fast with temperature, by roughly 15 kJ/mol in 100 K, and these rates give no reliable activation energy."}, "known_errors": "These calculations missed their check against measurements, in every method. On 31 measured rates of molecules in water, ωB97M-V's barriers are 13 kJ/mol (17%) off on average, which is over a hundredfold in rate. It orders 49 of 53 clearly different pairs of molecules' rates rightly, but its differences are about as far off as the measured ones are large. Against 19 etch rates of Si, Ge and their compounds, each taken as one site's barrier, it's 27 kJ/mol (30%) off, and orders only 16 of 21 clear pairs rightly, so it doesn't predict selectivities. Its 22 activation energies are 30 kJ/mol (51%) too low on average. No molecule tested an oxidation, fluoride's attack on Si, or any bond of Si or Ge but Si–O, and nothing tested HfO₂, ZrO₂, a low-k film or any III–V compound but AlN. For metals, ωB97M-V's barriers are 15 kJ/mol (29%) too low on average for eight exchanges on dissolved Al and Ga. Against nine etch rates of metals' oxides they are 44 (54%) too low, and order only 8 of 14 clear pairs rightly. In our own tests, three new searches in place of the one, with an earlier and less thorough way of following them up, moved 102 barriers by 4 kJ/mol (6%) on average, 13 of them by over 10, and by at most 26. Converging and vibrating the structures again in a triple-zeta basis on every atom moved 21 smaller cases' barriers by 1.2 kJ/mol (1.4%) on average, and by at most 4. The forces leave out the grid's response. Adding it, on a finer grid, moved 34 structures' free energies by 0.3 kJ/mol on average (0.4% of a typical barrier), and by at most 3.", "separate_reactants": {"about": "The zero of every level is the cluster alone at 1 mol/L, and the etchant together with its waters at 1 mol/L, each in the continuum. Its metal has taken up no more water there, so the other levels include any that it then binds.", "cluster": {"centre": "Hf2", "centre's_charge": 1.88, "centre's_neighbours": [{"atoms": "Hf2–O7", "group": "O(Si), which leaves", "length_ang": 1.974, "bond_order": 0.85, "charge": -0.94, "hydrogen_bonds_accepted": 0}, {"atoms": "Hf2–O1", "group": "OH", "length_ang": 1.988, "bond_order": 0.88, "charge": -0.87, "hydrogen_bonds_accepted": 0, "angle_from_the_leaving_atom": 110}, {"atoms": "Hf2–O3", "group": "O(Si)", "length_ang": 1.974, "bond_order": 0.84, "charge": -0.94, "hydrogen_bonds_accepted": 0, "angle_from_the_leaving_atom": 108}, {"atoms": "Hf2–O5", "group": "O(Si)", "length_ang": 1.975, "bond_order": 0.85, "charge": -0.94, "hydrogen_bonds_accepted": 0, "angle_from_the_leaving_atom": 110}], "highest_filled_eV": -10.66, "lowest_empty_eV": 0.574}, "etchant_with_its_waters": {"molecules": "H₃PO₄ + 3 H₂O", "highest_filled_eV": -11.023, "imaginary_modes_counted_as_real_per_cm": ["14i"]}}, "mechanism": "binding first: the metal takes a new group, beside its waters or in place of one, and the bond breaks afterwards", "lowest_path_found": [{"point": "the reactants' complex", "molecules": "HfSi₃H₁₅O₆⁺ + H₂PO₄⁻ + H₂O", "free_energy_at_25_C_kJ_per_mol": {"ωB97M-V": -62.5, "PBE0-D3(BJ)": -52.9, "r²SCAN-D4": -62.5, "LC-ωPBE-D3(BJ)": -61.9, "ωB97M-V in C-PCM": -76.5}, "energy_without_thermal_terms_by_ωB97M-V_kJ_per_mol": -143.7, "centre": "Hf2", "centre's_charge": 1.73, "centre's_neighbours": [{"atoms": "Hf2–O7", "group": "O(Si), which leaves", "length_ang": 1.996, "bond_order": 0.82, "charge": -0.93, "hydrogen_bonds_accepted": 0}, {"atoms": "Hf2–O1", "group": "OH₂", "length_ang": 2.249, "bond_order": 0.37, "charge": -0.71, "hydrogen_bonds_accepted": 0, "angle_from_the_leaving_atom": 161}, {"atoms": "Hf2–O3", "group": "O(Si)", "length_ang": 1.992, "bond_order": 0.83, "charge": -0.93, "hydrogen_bonds_accepted": 0, "angle_from_the_leaving_atom": 100}, {"atoms": "Hf2–O5", "group": "O(Si)", "length_ang": 1.998, "bond_order": 0.82, "charge": -0.93, "hydrogen_bonds_accepted": 0, "angle_from_the_leaving_atom": 102}, {"atoms": "Hf2–O14", "group": "OH₂", "length_ang": 2.239, "bond_order": 0.38, "charge": -0.71, "hydrogen_bonds_accepted": 0, "angle_from_the_leaving_atom": 87}, {"atoms": "Hf2–O15", "group": "OH₂", "length_ang": 2.276, "bond_order": 0.34, "charge": -0.71, "hydrogen_bonds_accepted": 0, "angle_from_the_leaving_atom": 87}], "imaginary_modes_counted_as_real_per_cm": ["21i", "11i"]}, {"point": "saddle 1", "what": "Between the two ends of its descents, Hf2–O9 forms.", "unstable_mode_per_cm": "90i", "that_mode_mostly_changes": ["Hf2–O9"], "free_energy_at_25_C_kJ_per_mol": {"ωB97M-V": -22.6, "PBE0-D3(BJ)": -7.6, "r²SCAN-D4": -20.5, "LC-ωPBE-D3(BJ)": -20.3, "ωB97M-V in C-PCM": -33.9}, "energy_without_thermal_terms_by_ωB97M-V_kJ_per_mol": -116.0, "centre": "Hf2", "centre's_charge": 1.74, "centre's_neighbours": [{"atoms": "Hf2–O7", "group": "O(Si), which leaves", "length_ang": 1.989, "bond_order": 0.84, "charge": -0.91, "hydrogen_bonds_accepted": 0}, {"atoms": "Hf2–O1", "group": "OH₂", "length_ang": 2.3, "bond_order": 0.34, "charge": -0.68, "hydrogen_bonds_accepted": 0, "angle_from_the_leaving_atom": 76}, {"atoms": "Hf2–O3", "group": "O(Si)", "length_ang": 1.985, "bond_order": 0.84, "charge": -0.92, "hydrogen_bonds_accepted": 0, "angle_from_the_leaving_atom": 101}, {"atoms": "Hf2–O5", "group": "O(Si)", "length_ang": 2.059, "bond_order": 0.67, "charge": -0.94, "hydrogen_bonds_accepted": 1, "angle_from_the_leaving_atom": 87}, {"atoms": "Hf2–O9", "group": "O(P)", "length_ang": 2.906, "bond_order": 0.11, "charge": -1.03, "hydrogen_bonds_accepted": 1, "angle_from_the_leaving_atom": 158}, {"atoms": "Hf2–O14", "group": "OH₂", "length_ang": 2.295, "bond_order": 0.35, "charge": -0.72, "hydrogen_bonds_accepted": 0, "angle_from_the_leaving_atom": 146}, {"atoms": "Hf2–O15", "group": "OH₂", "length_ang": 2.239, "bond_order": 0.38, "charge": -0.7, "hydrogen_bonds_accepted": 0, "angle_from_the_leaving_atom": 95}]}, {"point": "intermediate 1", "what": "an intermediate with the bond whole, and a new group other than water on the metal", "molecules": "HfSi₃H₁₅PO₉ + 2 H₂O", "free_energy_at_25_C_kJ_per_mol": {"ωB97M-V": -88.1, "PBE0-D3(BJ)": -77.8, "r²SCAN-D4": -85.4, "LC-ωPBE-D3(BJ)": -88.3, "ωB97M-V in C-PCM": -108.4}, "energy_without_thermal_terms_by_ωB97M-V_kJ_per_mol": -175.6, "centre": "Hf2", "centre's_charge": 1.72, "centre's_neighbours": [{"atoms": "Hf2–O7", "group": "O(Si), which leaves", "length_ang": 2.063, "bond_order": 0.66, "charge": -0.94, "hydrogen_bonds_accepted": 1}, {"atoms": "Hf2–O1", "group": "OH₂", "length_ang": 2.242, "bond_order": 0.38, "charge": -0.7, "hydrogen_bonds_accepted": 0, "angle_from_the_leaving_atom": 169}, {"atoms": "Hf2–O3", "group": "O(Si)", "length_ang": 1.999, "bond_order": 0.81, "charge": -0.93, "hydrogen_bonds_accepted": 0, "angle_from_the_leaving_atom": 98}, {"atoms": "Hf2–O5", "group": "O(Si)", "length_ang": 1.998, "bond_order": 0.81, "charge": -0.93, "hydrogen_bonds_accepted": 0, "angle_from_the_leaving_atom": 93}, {"atoms": "Hf2–O9", "group": "O(P)", "length_ang": 2.133, "bond_order": 0.51, "charge": -0.96, "hydrogen_bonds_accepted": 0, "angle_from_the_leaving_atom": 86}, {"atoms": "Hf2–O15", "group": "OH₂", "length_ang": 2.25, "bond_order": 0.37, "charge": -0.7, "hydrogen_bonds_accepted": 0, "angle_from_the_leaving_atom": 91}]}, {"point": "saddle 2", "what": "Between the two ends of its descents, H32 moves from O13 to O16 and H34 moves from O16 to O7.", "unstable_mode_per_cm": "640i", "that_mode_mostly_changes": ["O16–H34", "O7–H34"], "free_energy_at_25_C_kJ_per_mol": {"ωB97M-V": -61.0, "PBE0-D3(BJ)": -56.0, "r²SCAN-D4": -66.6, "LC-ωPBE-D3(BJ)": -65.7, "ωB97M-V in C-PCM": -73.7}, "energy_without_thermal_terms_by_ωB97M-V_kJ_per_mol": -137.9, "centre": "Hf2", "centre's_charge": 1.73, "centre's_neighbours": [{"atoms": "Hf2–O7", "group": "OH(Si), which leaves", "length_ang": 2.148, "bond_order": 0.5, "charge": -0.88, "hydrogen_bonds_accepted": 0}, {"atoms": "Hf2–O1", "group": "OH₂", "length_ang": 2.204, "bond_order": 0.42, "charge": -0.69, "hydrogen_bonds_accepted": 0, "angle_from_the_leaving_atom": 171}, {"atoms": "Hf2–O3", "group": "O(Si)", "length_ang": 1.987, "bond_order": 0.84, "charge": -0.92, "hydrogen_bonds_accepted": 0, "angle_from_the_leaving_atom": 94}, {"atoms": "Hf2–O5", "group": "O(Si)", "length_ang": 2.005, "bond_order": 0.79, "charge": -0.94, "hydrogen_bonds_accepted": 0, "angle_from_the_leaving_atom": 90}, {"atoms": "Hf2–O9", "group": "O(P)", "length_ang": 2.066, "bond_order": 0.64, "charge": -0.95, "hydrogen_bonds_accepted": 0, "angle_from_the_leaving_atom": 89}, {"atoms": "Hf2–O15", "group": "OH₂", "length_ang": 2.288, "bond_order": 0.34, "charge": -0.72, "hydrogen_bonds_accepted": 0, "angle_from_the_leaving_atom": 86}], "other_changing_bonds": [{"atoms": "O7–H34", "length_ang": 1.194, "bond_order": 0.42}, {"atoms": "O13–H32", "length_ang": 1.571, "bond_order": 0.17}, {"atoms": "O16–H32", "length_ang": 1.022, "bond_order": 0.66}, {"atoms": "O16–H34", "length_ang": 1.23, "bond_order": 0.4}]}, {"point": "intermediate 2", "what": "an intermediate with the bond whole, and a new group other than water on the metal", "molecules": "HfSi₃H₁₅PO₉ + 2 H₂O", "free_energy_at_25_C_kJ_per_mol": {"ωB97M-V": -67.0, "PBE0-D3(BJ)": -60.0, "r²SCAN-D4": -68.7, "LC-ωPBE-D3(BJ)": -71.0, "ωB97M-V in C-PCM": -79.4}, "energy_without_thermal_terms_by_ωB97M-V_kJ_per_mol": -150.2, "note": "It's the same molecule as intermediate 4, but for its conformer and any protons away from the centre, with a like group named as the one that leaves. So no saddle need be crossed between them.", "centre": "Hf2", "centre's_charge": 1.74, "centre's_neighbours": [{"atoms": "Hf2–O7", "group": "OH(Si), which leaves", "length_ang": 2.252, "bond_order": 0.36, "charge": -0.85, "hydrogen_bonds_accepted": 0}, {"atoms": "Hf2–O1", "group": "OH₂", "length_ang": 2.177, "bond_order": 0.46, "charge": -0.69, "hydrogen_bonds_accepted": 0, "angle_from_the_leaving_atom": 92}, {"atoms": "Hf2–O3", "group": "O(Si)", "length_ang": 2.0, "bond_order": 0.79, "charge": -0.94, "hydrogen_bonds_accepted": 0, "angle_from_the_leaving_atom": 83}, {"atoms": "Hf2–O5", "group": "O(Si)", "length_ang": 1.981, "bond_order": 0.87, "charge": -0.91, "hydrogen_bonds_accepted": 0, "angle_from_the_leaving_atom": 169}, {"atoms": "Hf2–O9", "group": "O(P)", "length_ang": 2.082, "bond_order": 0.61, "charge": -0.95, "hydrogen_bonds_accepted": 0, "angle_from_the_leaving_atom": 81}, {"atoms": "Hf2–O16", "group": "OH₂", "length_ang": 2.205, "bond_order": 0.42, "charge": -0.69, "hydrogen_bonds_accepted": 0, "angle_from_the_leaving_atom": 80}], "imaginary_modes_counted_as_real_per_cm": ["10i"]}, {"point": "saddle 3", "what": "Between the two ends of its descents, Hf2–O7 breaks.", "unstable_mode_per_cm": "85i", "that_mode_mostly_changes": ["Hf2–O7"], "free_energy_at_25_C_kJ_per_mol": {"ωB97M-V": -31.1, "PBE0-D3(BJ)": -16.4, "r²SCAN-D4": -29.3, "LC-ωPBE-D3(BJ)": -29.2, "ωB97M-V in C-PCM": -43.8}, "energy_without_thermal_terms_by_ωB97M-V_kJ_per_mol": -125.3, "centre": "Hf2", "centre's_charge": 1.74, "centre's_neighbours": [{"atoms": "Hf2–O7", "group": "OH(Si), which leaves", "length_ang": 2.856, "bond_order": 0.12, "charge": -0.88, "hydrogen_bonds_accepted": 0}, {"atoms": "Hf2–O1", "group": "OH₂", "length_ang": 2.261, "bond_order": 0.37, "charge": -0.68, "hydrogen_bonds_accepted": 0, "angle_from_the_leaving_atom": 60}, {"atoms": "Hf2–O3", "group": "O(Si)", "length_ang": 1.99, "bond_order": 0.84, "charge": -0.92, "hydrogen_bonds_accepted": 0, "angle_from_the_leaving_atom": 140}, {"atoms": "Hf2–O5", "group": "O(Si)", "length_ang": 1.989, "bond_order": 0.81, "charge": -0.93, "hydrogen_bonds_accepted": 0, "angle_from_the_leaving_atom": 86}, {"atoms": "Hf2–O9", "group": "O(P)", "length_ang": 2.072, "bond_order": 0.64, "charge": -0.95, "hydrogen_bonds_accepted": 0, "angle_from_the_leaving_atom": 73}, {"atoms": "Hf2–O14", "group": "OH₂", "length_ang": 2.3, "bond_order": 0.34, "charge": -0.69, "hydrogen_bonds_accepted": 0, "angle_from_the_leaving_atom": 67}, {"atoms": "Hf2–O16", "group": "OH₂", "length_ang": 2.225, "bond_order": 0.42, "charge": -0.69, "hydrogen_bonds_accepted": 0, "angle_from_the_leaving_atom": 139}]}, {"point": "the products' complex", "molecules": "HfSi₂H₁₃PO₉ + SiH₄O + H₂O", "free_energy_at_25_C_kJ_per_mol": {"ωB97M-V": -60.1, "PBE0-D3(BJ)": -50.3, "r²SCAN-D4": -57.6, "LC-ωPBE-D3(BJ)": -61.5, "ωB97M-V in C-PCM": -74.2}, "energy_without_thermal_terms_by_ωB97M-V_kJ_per_mol": -141.3, "centre": "Hf2", "centre's_charge": 1.72, "centre's_neighbours": [{"atoms": "Hf2–O7", "group": "OH(Si), which leaves", "length_ang": 3.904, "bond_order": 0, "charge": -0.91, "hydrogen_bonds_accepted": 1}, {"atoms": "Hf2–O1", "group": "OH", "length_ang": 2.038, "bond_order": 0.74, "charge": -0.82, "hydrogen_bonds_accepted": 1}, {"atoms": "Hf2–O3", "group": "O(Si)", "length_ang": 1.99, "bond_order": 0.83, "charge": -0.92, "hydrogen_bonds_accepted": 0}, {"atoms": "Hf2–O5", "group": "O(Si)", "length_ang": 1.999, "bond_order": 0.82, "charge": -0.93, "hydrogen_bonds_accepted": 0}, {"atoms": "Hf2–O13", "group": "O(P)", "length_ang": 2.126, "bond_order": 0.52, "charge": -0.95, "hydrogen_bonds_accepted": 0}, {"atoms": "Hf2–O14", "group": "OH₂", "length_ang": 2.302, "bond_order": 0.32, "charge": -0.69, "hydrogen_bonds_accepted": 0}, {"atoms": "Hf2–O15", "group": "OH₂", "length_ang": 2.298, "bond_order": 0.33, "charge": -0.71, "hydrogen_bonds_accepted": 0}]}], "barrier": {"at_25_C_kJ_per_mol": {"ωB97M-V": 57.0, "PBE0-D3(BJ)": 61.4, "r²SCAN-D4": 56.1, "LC-ωPBE-D3(BJ)": 59.2, "ωB97M-V in C-PCM": 64.6}, "range_over_the_methods_kJ_per_mol": 8.5, "that_range_as_percent_of_ωB97M-V's_barrier": 15, "by_ωB97M-V_it_runs": "from intermediate 1 to saddle 3", "its_parts_by_ωB97M-V_kJ_per_mol": {"energy_in_a_vacuum": 65.3, "the_continuum": -14.9, "zero_point_energy": 3.8, "thermal_enthalpy": -3.7, "minus_T_times_entropy": 6.5}, "the_same_rise_by_the_structures'_B3LYP-D4_kJ_per_mol": 62.4}, "rates": [{"celsius": 25, "barrier_by_ωB97M-V_kJ_per_mol": 57.0, "log10_of_the_rate_per_second_with_1_mol_per_L_of_etchant": {"ωB97M-V": 2.8, "PBE0-D3(BJ)": 2.0, "r²SCAN-D4": 3.0, "LC-ωPBE-D3(BJ)": 2.4, "ωB97M-V in C-PCM": 1.5}}, {"celsius": 80, "barrier_by_ωB97M-V_kJ_per_mol": 57.8, "log10_of_the_rate_per_second_with_1_mol_per_L_of_etchant": {"ωB97M-V": 4.3, "PBE0-D3(BJ)": 3.7, "r²SCAN-D4": 4.4, "LC-ωPBE-D3(BJ)": 4.0, "ωB97M-V in C-PCM": 3.2}}, {"celsius": 160, "barrier_by_ωB97M-V_kJ_per_mol": 59.1, "log10_of_the_rate_per_second_with_1_mol_per_L_of_etchant": {"ωB97M-V": 5.8, "PBE0-D3(BJ)": 5.3, "r²SCAN-D4": 5.9, "LC-ωPBE-D3(BJ)": 5.6, "ωB97M-V in C-PCM": 4.9}}], "another_path": {"mechanism": "binding first: the metal takes a new group, beside its waters or in place of one, and the bond breaks afterwards", "points": ["the reactants' complex", {"point": "held point 1", "what": "No lower saddle was found for this part, in which Hf2–O11 forms. In its place this is the structure relaxed with Hf2–O11 held apart, from which DFT falls to the bonded side when it's let go.", "force_left_on_that_bond_eV_per_ang": 0.02, "free_energy_at_25_C_kJ_per_mol": {"ωB97M-V": -12.7, "PBE0-D3(BJ)": -4.9, "r²SCAN-D4": -13.8, "LC-ωPBE-D3(BJ)": -11.2, "ωB97M-V in C-PCM": -12.1}, "energy_without_thermal_terms_by_ωB97M-V_kJ_per_mol": -98.7, "centre": "Hf2", "centre's_charge": 1.79, "centre's_neighbours": [{"atoms": "Hf2–O7", "group": "O(Si), which leaves", "length_ang": 1.981, "bond_order": 0.86, "charge": -0.93, "hydrogen_bonds_accepted": 0}, {"atoms": "Hf2–O1", "group": "OH₂", "length_ang": 2.245, "bond_order": 0.39, "charge": -0.71, "hydrogen_bonds_accepted": 0, "angle_from_the_leaving_atom": 86}, {"atoms": "Hf2–O3", "group": "O(Si)", "length_ang": 1.96, "bond_order": 0.92, "charge": -0.9, "hydrogen_bonds_accepted": 0, "angle_from_the_leaving_atom": 106}, {"atoms": "Hf2–O5", "group": "O(Si)", "length_ang": 1.99, "bond_order": 0.83, "charge": -0.93, "hydrogen_bonds_accepted": 0, "angle_from_the_leaving_atom": 98}, {"atoms": "Hf2–O11", "group": "OH(P)", "length_ang": 2.939, "bond_order": 0.11, "charge": -0.85, "hydrogen_bonds_accepted": 0, "angle_from_the_leaving_atom": 77}, {"atoms": "Hf2–O15", "group": "OH₂", "length_ang": 2.25, "bond_order": 0.38, "charge": -0.7, "hydrogen_bonds_accepted": 0, "angle_from_the_leaving_atom": 147}]}, {"point": "intermediate 3", "what": "an intermediate with the bond whole, and a new group other than water on the metal", "molecules": "HfSi₃H₁₅PO₉ + 2 H₂O", "free_energy_at_25_C_kJ_per_mol": {"ωB97M-V": -50.8, "PBE0-D3(BJ)": -43.1, "r²SCAN-D4": -50.8, "LC-ωPBE-D3(BJ)": -52.3, "ωB97M-V in C-PCM": -56.3}, "energy_without_thermal_terms_by_ωB97M-V_kJ_per_mol": -134.9, "centre": "Hf2", "centre's_charge": 1.72, "centre's_neighbours": [{"atoms": "Hf2–O7", "group": "O(Si), which leaves", "length_ang": 1.987, "bond_order": 0.84, "charge": -0.92, "hydrogen_bonds_accepted": 0}, {"atoms": "Hf2–O1", "group": "OH₂", "length_ang": 2.237, "bond_order": 0.38, "charge": -0.71, "hydrogen_bonds_accepted": 0, "angle_from_the_leaving_atom": 88}, {"atoms": "Hf2–O3", "group": "O(Si)", "length_ang": 2.003, "bond_order": 0.8, "charge": -0.94, "hydrogen_bonds_accepted": 0, "angle_from_the_leaving_atom": 100}, {"atoms": "Hf2–O5", "group": "O(Si)", "length_ang": 1.977, "bond_order": 0.87, "charge": -0.91, "hydrogen_bonds_accepted": 0, "angle_from_the_leaving_atom": 101}, {"atoms": "Hf2–O11", "group": "OH(P)", "length_ang": 2.329, "bond_order": 0.29, "charge": -0.82, "hydrogen_bonds_accepted": 0, "angle_from_the_leaving_atom": 86}, {"atoms": "Hf2–O15", "group": "OH₂", "length_ang": 2.255, "bond_order": 0.36, "charge": -0.72, "hydrogen_bonds_accepted": 0, "angle_from_the_leaving_atom": 163}], "imaginary_modes_counted_as_real_per_cm": ["23i"]}, {"point": "saddle 4", "what": "Between the two ends of its descents, H28 moves from O11 to O16 and H35 moves from O16 to O7.", "unstable_mode_per_cm": "605i", "that_mode_mostly_changes": ["O16–H28", "O11–H28"], "free_energy_at_25_C_kJ_per_mol": {"ωB97M-V": -23.8, "PBE0-D3(BJ)": -17.7, "r²SCAN-D4": -30.8, "LC-ωPBE-D3(BJ)": -28.0, "ωB97M-V in C-PCM": -28.9}, "energy_without_thermal_terms_by_ωB97M-V_kJ_per_mol": -106.7, "centre": "Hf2", "centre's_charge": 1.75, "centre's_neighbours": [{"atoms": "Hf2–O7", "group": "O(Si), which leaves", "length_ang": 2.098, "bond_order": 0.6, "charge": -0.97, "hydrogen_bonds_accepted": 1}, {"atoms": "Hf2–O1", "group": "OH₂", "length_ang": 2.214, "bond_order": 0.42, "charge": -0.69, "hydrogen_bonds_accepted": 0, "angle_from_the_leaving_atom": 98}, {"atoms": "Hf2–O3", "group": "O(Si)", "length_ang": 2.001, "bond_order": 0.8, "charge": -0.93, "hydrogen_bonds_accepted": 0, "angle_from_the_leaving_atom": 169}, {"atoms": "Hf2–O5", "group": "O(Si)", "length_ang": 1.984, "bond_order": 0.86, "charge": -0.91, "hydrogen_bonds_accepted": 0, "angle_from_the_leaving_atom": 90}, {"atoms": "Hf2–O11", "group": "OH(P)", "length_ang": 2.23, "bond_order": 0.38, "charge": -0.88, "hydrogen_bonds_accepted": 0, "angle_from_the_leaving_atom": 85}, {"atoms": "Hf2–O15", "group": "OH₂", "length_ang": 2.205, "bond_order": 0.43, "charge": -0.69, "hydrogen_bonds_accepted": 0, "angle_from_the_leaving_atom": 85}], "other_changing_bonds": [{"atoms": "O11–H28", "length_ang": 1.199, "bond_order": 0.41}, {"atoms": "O16–H28", "length_ang": 1.215, "bond_order": 0.41}]}, "intermediate 2", "saddle 3", "the products' complex"], "barrier_at_25_C_kJ_per_mol": {"ωB97M-V": 57.0, "PBE0-D3(BJ)": 61.4, "r²SCAN-D4": 56.1, "LC-ωPBE-D3(BJ)": 59.2, "ωB97M-V in C-PCM": 64.6}}, "other_minima": [{"point": "intermediate 4", "what": "an intermediate with the bond whole, and a new group other than water on the metal", "molecules": "HfSi₃H₁₅PO₉ + 2 H₂O", "free_energy_at_25_C_kJ_per_mol": {"ωB97M-V": -67.0, "PBE0-D3(BJ)": -60.1, "r²SCAN-D4": -68.8, "LC-ωPBE-D3(BJ)": -71.0, "ωB97M-V in C-PCM": -80.1}, "energy_without_thermal_terms_by_ωB97M-V_kJ_per_mol": -150.2, "note": "It's the same molecule as intermediate 2, but for its conformer and any protons away from the centre, with a like group named as the one that leaves. So no saddle need be crossed between them.", "centre": "Hf2", "centre's_charge": 1.74, "centre's_neighbours": [{"atoms": "Hf2–O7", "group": "O(Si), which leaves", "length_ang": 2.0, "bond_order": 0.78, "charge": -0.94, "hydrogen_bonds_accepted": 0}, {"atoms": "Hf2–O1", "group": "OH₂", "length_ang": 2.176, "bond_order": 0.47, "charge": -0.69, "hydrogen_bonds_accepted": 0, "angle_from_the_leaving_atom": 88}, {"atoms": "Hf2–O3", "group": "O(Si)", "length_ang": 1.979, "bond_order": 0.87, "charge": -0.91, "hydrogen_bonds_accepted": 0, "angle_from_the_leaving_atom": 100}, {"atoms": "Hf2–O5", "group": "OH(Si)", "length_ang": 2.247, "bond_order": 0.36, "charge": -0.85, "hydrogen_bonds_accepted": 0, "angle_from_the_leaving_atom": 82}, {"atoms": "Hf2–O9", "group": "O(P)", "length_ang": 2.083, "bond_order": 0.62, "charge": -0.95, "hydrogen_bonds_accepted": 0, "angle_from_the_leaving_atom": 162}, {"atoms": "Hf2–O16", "group": "OH₂", "length_ang": 2.207, "bond_order": 0.42, "charge": -0.69, "hydrogen_bonds_accepted": 0, "angle_from_the_leaving_atom": 95}]}], "net_reaction": {"about": "That bond's reaction with the neutral reagent, between separate molecules in the continuum with no explicit water, each at 1 mol/L but for water, which is pure. Against eight measured equilibria, ωB97M-V's net reactions are 28 kJ/mol (109%) too favourable for the four in which HF replaces a borate's OH, and 6 (47%) off on average for the rest.", "smiles": "O=P(O)(O)O + [OH][Hf]([O][SiH3])([O][SiH3])[O][SiH3] >> O=P(O)(O)[O][Hf]([OH])([O][SiH3])[O][SiH3] + O[SiH3]", "free_energy_at_25_C_kJ_per_mol": {"ωB97M-V": -4.2, "PBE0-D3(BJ)": -5.9, "r²SCAN-D4": -1.9, "LC-ωPBE-D3(BJ)": -7.8, "CCSD(T)": -4.0, "ωB97M-V in C-PCM": 10.6}, "energy_without_thermal_terms_by_ωB97M-V_kJ_per_mol": -14.5}, "other_saddles_or_held_points": {"about": "These are the structures' own B3LYP-D4 energies, with no thermal terms, above the reactants' complex. None is on the paths above.", "list": [{"between": ["intermediate 1", "an intermediate with the bond whole, and a new group other than water on the metal"], "is_a_saddle": true, "energy_kJ_per_mol": 29.9, "changing_bonds_ang": ["Hf–O 2.43", "O–H 1.57", "O–H 1.23", "O–H 1.02", "O–H 1.18"]}, {"between": ["an intermediate with the bond whole, and a new group other than water on the metal", "an intermediate with the bond whole, and a new group other than water on the metal"], "is_a_saddle": true, "energy_kJ_per_mol": 31.0, "changing_bonds_ang": ["O–H 1.25", "O–H 1.17"]}, {"between": ["intermediate 2", "an intermediate with the bond whole, and a new group other than water on the metal"], "is_a_saddle": true, "energy_kJ_per_mol": 31.7, "changing_bonds_ang": ["Hf–O 2.94"]}, {"between": ["intermediate 4", "an intermediate with the bond whole, and a new group other than water on the metal"], "is_a_saddle": true, "energy_kJ_per_mol": 31.8, "changing_bonds_ang": ["Hf–O 2.98"]}, {"between": ["intermediate 4", "an intermediate with the bond whole, and a new group other than water on the metal"], "is_a_saddle": true, "energy_kJ_per_mol": 32.7, "changing_bonds_ang": ["Hf–O 2.82"]}, {"between": ["intermediate 2", "an intermediate with the bond whole, and a new group other than water on the metal"], "is_a_saddle": true, "energy_kJ_per_mol": 34.6, "changing_bonds_ang": ["Hf–O 2.90"]}, {"between": ["the products' complex", "an intermediate with the bond whole, and a new group other than water on the metal"], "is_a_saddle": true, "energy_kJ_per_mol": 43.6, "changing_bonds_ang": ["Hf–O 2.99"]}]}, "starts_in_the_search": 9376, "series": ["M(OSiH₃)₂(OH)–OSiH₃, in which what changes is the element M", "Hf(OSiH₃)₂(OH)–OSiH₃ with each etchant"], "structures_ang": {"the separate cluster": ["O -0.761 1.663 2.297", "Hf -0.281 0.534 0.733", "O -0.406 1.582 -0.936", "Si -0.397 2.247 -2.426", "O -1.557 -0.973 0.693", "Si -2.370 -2.359 0.408", "O 1.567 -0.136 0.908", "Si 3.041 -0.835 0.879", "H -0.296 2.467 2.571", "H 0.920 2.038 -3.082", "H -1.450 1.631 -3.275", "H -0.655 3.708 -2.338", "H -1.476 -3.373 -0.212", "H -2.900 -2.913 1.681", "H -3.511 -2.110 -0.511", "H 3.834 -0.413 2.063", "H 3.779 -0.439 -0.350", "H 2.916 -2.316 0.897"], "the reactants' complex": ["O -1.172 1.889 -0.723", "Hf 0.832 0.987 -0.242", "O 1.678 1.842 -1.830", "Si 2.005 2.597 -3.231", "O 1.220 2.439 1.075", "Si 0.977 3.316 2.424", "O 2.230 -0.359 0.221", "Si 2.806 -1.798 0.724", "O -2.216 -1.776 0.907", "P -1.645 -3.056 0.356", "O -1.062 -3.835 1.631", "O -0.622 -2.956 -0.734", "O -2.812 -3.992 -0.220", "O -0.082 -0.573 -1.563", "O -0.429 0.077 1.420", "O -3.152 0.183 -0.757", "H -1.419 2.691 -0.236", "H 0.830 2.558 -4.144", "H 2.358 4.023 -2.992", "H 3.151 1.948 -3.923", "H 1.058 2.460 3.639", "H 2.004 4.385 2.540", "H -0.364 3.961 2.402", "H 1.952 -2.367 1.800", "H 4.185 -1.639 1.259", "H 2.854 -2.773 -0.398", "H -1.977 1.276 -0.719", "H -3.555 -4.131 0.393", "H -0.593 -4.660 1.416", "H -0.280 -1.512 -1.236", "H -0.808 -0.326 -2.157", "H -1.114 -0.636 1.239", "H 0.041 -0.189 2.225", "H -2.884 -0.561 -0.161", "H -3.994 0.508 -0.405"], "saddle 1": ["O -2.255 0.011 2.118", "Hf -0.822 -0.110 0.323", "O -1.812 1.224 -0.764", "Si -1.813 2.375 -1.921", "O 0.292 -0.814 -1.259", "Si -0.071 -1.766 -2.544", "O -1.985 -1.708 0.099", "Si -2.565 -3.222 0.250", "O 1.192 1.863 -0.376", "P 2.654 1.491 -0.414", "O 3.305 2.420 -1.556", "O 2.771 0.002 -0.974", "O 3.455 1.611 0.851", "O -0.212 1.617 1.704", "O 0.692 -1.153 1.601", "O 2.115 0.573 2.938", "H -3.109 -0.449 2.092", "H -3.184 2.517 -2.480", "H -1.402 3.691 -1.366", "H -0.893 2.018 -3.031", "H 1.050 -1.710 -3.517", "H -0.263 -3.181 -2.132", "H -1.311 -1.305 -3.220", "H -3.243 -3.642 -1.004", "H -1.471 -4.186 0.540", "H -3.553 -3.293 1.361", "H 2.704 0.971 2.239", "H 0.420 2.034 1.050", "H 1.856 -0.382 -1.143", "H 0.356 1.376 2.464", "H 4.276 2.394 -1.581", "H 1.317 -0.600 2.167", "H 1.217 -1.856 1.187", "H 2.680 0.346 3.692", "H -2.387 0.841 2.604"], "intermediate 1": ["O 0.614 -1.135 2.022", "Hf -0.246 0.365 0.594", "O 0.920 1.755 1.435", "Si 2.356 2.524 1.483", "O -1.910 0.641 1.665", "Si -3.414 0.605 2.286", "O -0.949 1.488 -0.987", "Si -2.309 2.356 -1.285", "O 1.304 -0.252 -0.734", "P 1.721 -0.156 -2.200", "O 0.758 0.899 -2.886", "O 3.183 0.482 -2.277", "O 1.772 -1.445 -2.946", "O 0.321 -3.216 -1.507", "O -1.224 -1.492 -0.215", "O 1.381 -3.432 1.020", "H 0.935 -2.023 1.658", "H 2.985 2.563 0.133", "H 2.180 3.922 1.955", "H 3.294 1.833 2.408", "H -4.091 1.916 2.099", "H -4.237 -0.441 1.622", "H -3.370 0.307 3.742", "H -3.526 1.524 -1.095", "H -2.401 3.530 -0.378", "H -2.282 2.842 -2.689", "H 2.347 -3.511 0.977", "H 0.052 1.222 -2.240", "H 3.280 1.318 -1.787", "H 0.864 -2.657 -2.125", "H -0.046 -3.943 -2.031", "H -0.707 -2.181 -0.725", "H -1.920 -1.950 0.282", "H 1.077 -3.437 0.081", "H 1.287 -0.821 2.646"], "saddle 2": ["O -2.528 -0.324 0.049", "Hf -0.340 -0.426 -0.186", "O -0.149 -2.030 0.971", "Si 0.504 -3.356 1.653", "O -0.483 -1.335 -1.967", "Si -0.736 -1.579 -3.558", "O 1.777 -0.202 -0.468", "Si 2.726 -0.768 -1.719", "O -0.236 0.975 1.329", "P -0.072 2.494 1.628", "O -1.246 2.838 2.700", "O -0.417 3.316 0.410", "O 1.275 2.735 2.270", "O -3.551 1.529 1.581", "O -0.549 1.486 -1.426", "O 2.895 0.927 1.363", "H -3.121 -0.475 -0.704", "H -0.096 -3.604 2.990", "H 0.266 -4.556 0.806", "H 1.973 -3.191 1.821", "H 0.336 -2.435 -4.131", "H -2.042 -2.256 -3.778", "H -0.749 -0.290 -4.300", "H 2.278 -0.177 -3.001", "H 4.121 -0.357 -1.433", "H 2.640 -2.244 -1.793", "H -1.074 2.494 3.593", "H -4.124 1.169 2.276", "H -0.559 2.304 -0.833", "H -2.832 1.998 2.057", "H 3.708 1.355 1.048", "H 2.298 1.666 1.741", "H -1.278 1.566 -2.059", "H 2.327 0.368 0.426", "H -2.944 0.385 0.642"], "intermediate 2": ["O -2.265 -0.392 -0.282", "Hf -0.302 0.539 -0.421", "O -0.334 0.171 -2.386", "Si -0.759 -0.074 -3.938", "O -0.883 2.433 -0.395", "Si -1.103 3.969 0.106", "O 0.744 -1.453 -0.342", "Si 1.319 -2.449 -1.561", "O -0.280 0.270 1.644", "P 0.183 -0.731 2.741", "O 1.233 -1.657 2.120", "O 0.900 0.152 3.883", "O -0.975 -1.405 3.419", "O -3.144 -1.487 1.866", "O 3.345 -0.127 1.246", "O 1.803 1.195 -0.378", "H -2.715 -0.769 -1.053", "H -1.070 1.217 -4.607", "H 0.346 -0.732 -4.685", "H -1.962 -0.945 -4.023", "H -1.481 4.004 1.544", "H 0.146 4.757 -0.072", "H -2.185 4.617 -0.681", "H 0.181 -2.914 -2.383", "H 1.987 -3.596 -0.905", "H 2.282 -1.703 -2.399", "H -2.643 -0.820 0.569", "H -2.369 -1.461 2.498", "H 1.707 0.602 3.582", "H -3.840 -0.957 2.285", "H 0.992 -1.663 0.646", "H 2.694 -0.770 1.624", "H 4.014 -0.666 0.796", "H 2.450 0.699 0.229", "H 1.983 2.145 -0.288"], "saddle 3": ["O -2.335 0.841 -0.292", "Hf -0.092 0.680 -0.061", "O -0.314 2.620 0.325", "Si -0.497 4.192 -0.054", "O 0.051 0.736 -2.043", "Si 0.413 0.499 -3.612", "O -1.679 -1.661 -0.461", "Si -1.471 -2.792 -1.662", "O -0.379 -0.172 1.806", "P -0.282 -1.584 2.471", "O 1.082 -2.181 2.181", "O -0.309 -1.336 4.060", "O -1.472 -2.415 2.048", "O 1.183 -1.212 -0.348", "O 3.141 -0.426 2.150", "O 1.990 1.233 0.494", "H -2.648 -0.087 -0.360", "H -0.815 4.358 -1.498", "H -1.603 4.790 0.740", "H 0.749 4.950 0.238", "H -0.823 0.315 -4.416", "H 1.148 1.675 -4.152", "H 1.271 -0.703 -3.789", "H -2.736 -3.538 -1.881", "H -0.404 -3.755 -1.302", "H -1.114 -2.061 -2.896", "H -2.831 1.271 0.424", "H 1.319 -1.718 0.497", "H -1.167 -1.029 4.398", "H 2.051 -1.113 -0.769", "H -1.697 -2.008 0.488", "H 3.295 -0.036 3.024", "H 2.416 -1.095 2.280", "H 2.080 2.139 0.829", "H 2.477 0.622 1.142"], "the products' complex": ["O 1.188 -1.767 0.296", "Hf 0.962 0.026 -0.647", "O 1.581 1.159 0.867", "Si 1.600 2.286 2.041", "O 2.591 0.015 -1.805", "Si 3.563 0.239 -3.092", "O -0.882 -2.482 1.710", "Si -2.204 -2.940 0.824", "O -1.884 2.586 -0.595", "P -2.106 1.321 0.168", "O -3.558 0.785 -0.231", "O -2.131 1.581 1.717", "O -1.090 0.214 -0.122", "O -0.061 -1.048 -2.408", "O 0.383 1.909 -1.830", "O -1.246 -0.267 3.269", "H -0.059 -2.223 1.182", "H 0.745 3.447 1.683", "H 1.105 1.719 3.325", "H 2.987 2.778 2.261", "H 4.973 -0.071 -2.736", "H 3.161 -0.646 -4.219", "H 3.501 1.648 -3.566", "H -3.318 -1.985 1.055", "H -1.873 -2.974 -0.622", "H -2.646 -4.286 1.264", "H 1.578 -2.539 -0.137", "H -3.850 -0.007 0.255", "H -1.773 0.831 2.317", "H -0.875 -1.541 -2.213", "H 0.477 -1.622 -2.977", "H -0.437 2.346 -1.463", "H 1.057 2.599 -1.935", "H -1.076 -1.089 2.743", "H -0.381 -0.002 3.620"], "held point 1": ["O 1.840 0.427 -1.155", "Hf -0.392 0.303 -0.958", "O -0.773 1.358 -2.566", "Si -1.190 1.940 -4.039", "O -2.199 0.135 -0.141", "Si -3.666 -0.313 0.405", "O -0.211 -1.570 -1.578", "Si 0.108 -3.170 -1.455", "O 2.073 0.843 2.144", "P 2.093 -0.640 1.852", "O 0.608 -1.091 1.429", "O 2.996 -1.133 0.764", "O 2.385 -1.355 3.255", "O 3.216 2.352 0.091", "O 0.070 1.800 0.656", "O -1.145 -0.462 3.300", "H 2.293 1.264 -0.850", "H -0.481 3.220 -4.293", "H -0.823 0.969 -5.101", "H -2.655 2.183 -4.097", "H -4.022 -1.672 -0.080", "H -4.711 0.644 -0.041", "H -3.677 -0.341 1.896", "H 1.553 -3.402 -1.199", "H -0.260 -3.851 -2.724", "H -0.673 -3.782 -0.349", "H 0.810 1.542 1.286", "H -0.091 -0.853 2.113", "H 2.337 -0.282 -0.664", "H 2.933 1.916 0.928", "H 2.834 3.242 0.130", "H 2.477 -2.322 3.199", "H -0.691 2.050 1.206", "H -0.913 0.407 3.664", "H -2.054 -0.358 2.973"], "intermediate 3": ["O -0.415 -2.078 -0.855", "Hf -1.026 0.019 -0.367", "O -1.007 2.011 -0.157", "Si -0.120 3.367 0.016", "O -2.904 -0.230 -0.935", "Si -4.319 -0.491 -1.698", "O -1.119 -0.538 1.538", "Si -0.962 -1.320 2.956", "O 3.471 1.349 -0.628", "P 2.621 0.025 -0.933", "O 1.271 0.231 -0.045", "O 3.405 -1.115 -0.372", "O 2.169 -0.014 -2.362", "O 1.672 -3.081 0.358", "O -0.387 0.221 -2.520", "O 1.792 0.708 2.421", "H -0.348 -2.338 -1.787", "H -0.958 4.566 -0.250", "H 0.421 3.474 1.398", "H 1.030 3.382 -0.929", "H -5.154 0.739 -1.679", "H -4.088 -0.880 -3.115", "H -5.077 -1.582 -1.029", "H -2.160 -2.164 3.215", "H -0.825 -0.355 4.078", "H 0.231 -2.208 2.952", "H 3.072 2.164 -0.981", "H 1.471 0.407 0.947", "H 0.380 -2.486 -0.376", "H 1.543 -3.036 1.319", "H 2.372 -2.407 0.157", "H -0.656 1.044 -2.959", "H 0.621 0.154 -2.604", "H 2.716 0.989 2.511", "H 1.269 1.472 2.714"], "saddle 4": ["O -0.237 2.266 -0.199", "Hf 0.550 0.197 -0.208", "O 0.852 0.268 1.768", "Si 0.972 0.334 3.386", "O 2.359 0.809 -0.745", "Si 3.655 1.681 -1.212", "O 0.123 -0.272 -2.208", "Si 0.966 -0.207 -3.611", "O -4.039 0.473 0.675", "P -2.559 0.485 1.308", "O -1.637 -0.083 0.128", "O -2.489 -0.448 2.479", "O -2.195 1.934 1.495", "O -0.972 -2.661 1.998", "O 0.659 -1.985 0.092", "O -2.355 -1.045 -1.943", "H 0.387 2.984 0.000", "H 2.363 0.687 3.786", "H 0.060 1.363 3.952", "H 0.641 -0.976 4.009", "H 3.238 3.032 -1.672", "H 4.364 1.001 -2.327", "H 4.607 1.843 -0.081", "H 2.117 -1.148 -3.594", "H 1.492 1.160 -3.865", "H 0.077 -0.581 -4.743", "H -4.477 -0.394 0.712", "H -2.130 -0.598 -0.835", "H -1.008 2.333 0.456", "H -1.522 -1.858 2.204", "H -0.496 -2.859 2.820", "H 0.049 -2.305 0.845", "H 0.481 -2.543 -0.681", "H -2.467 -2.009 -1.890", "H -1.428 -0.877 -2.299"], "intermediate 4": ["O 0.037 -1.723 -1.540", "Hf 0.130 0.239 -0.604", "O 1.412 1.089 -1.850", "Si 2.189 2.138 -2.826", "O -1.269 -0.377 1.043", "Si -2.931 -0.224 1.189", "O -1.586 0.694 -1.526", "Si -2.785 0.903 -2.605", "O 1.514 -0.674 0.657", "P 1.614 -1.433 2.011", "O 1.941 -2.886 1.826", "O 2.877 -0.799 2.787", "O 0.351 -1.123 2.820", "O 0.091 1.586 3.215", "O 1.194 -3.797 -0.570", "O 0.179 2.053 0.653", "H 0.223 0.606 3.227", "H 1.388 2.411 -4.048", "H 3.504 1.582 -3.239", "H 2.424 3.427 -2.121", "H -3.589 -1.001 0.117", "H -3.297 -0.765 2.517", "H -3.309 1.202 1.093", "H -3.113 -0.381 -3.281", "H -4.014 1.402 -1.932", "H -2.391 1.891 -3.646", "H -0.710 -0.728 1.847", "H 0.828 1.955 3.726", "H 2.769 0.143 3.003", "H 0.501 -2.563 -1.179", "H -0.688 -1.987 -2.127", "H 1.518 -3.502 0.329", "H 1.991 -4.026 -1.073", "H 0.835 2.737 0.444", "H 0.170 1.931 1.662"]}, "run_times": ["search by a learned potential (OrbMol-v2) plus a model of solvation (35 atoms): 582 s on 32 vCPUs (AMD EPYC).", "convergence of saddles, with the descents to their ends, by B3LYP-D4 in C-PCM water, in PySCF, 21 runs (35 atoms): 1,038 to 4,538 s each on 16 vCPUs (AMD EPYC, Intel Xeon).", "relaxation of the lowest candidates by B3LYP-D4 in C-PCM water, in PySCF, 8 runs (35 atoms): 773 to 2,146 s each on 16 vCPUs (AMD EPYC, Intel Xeon).", "search by a learned potential (OrbMol-v2) plus a model of solvation, 6 runs (17 to 35 atoms): 191 to 4,458 s each on 16 vCPUs (AMD EPYC, Intel Xeon).", "vibrations by B3LYP-D4 in C-PCM water, in PySCF, 26 runs (35 atoms): 759 to 3,309 s each on 32 vCPUs (AMD EPYC, Intel Xeon).", "def2-TZVPD single points in PySCF, in four functionals in SMD water, and in ωB97M-V also in C-PCM and a vacuum, 22 runs (35 atoms): 1,354 to 2,591 s each on 8 vCPUs (AMD EPYC, Intel Xeon).", "relaxation of the lowest candidates by B3LYP-D4 in C-PCM water, in PySCF, 2 runs (18 to 20 atoms): 235 to 755 s each on 8 vCPUs (AMD EPYC, Intel Xeon).", "vibrations by B3LYP-D4 in C-PCM water, in PySCF, 4 runs (17 to 20 atoms): 212 to 750 s each on 16 vCPUs (AMD EPYC, Intel Xeon).", "relaxation of the lowest candidates by B3LYP-D4 in C-PCM water, in PySCF, 4 runs (6 to 17 atoms): 17 to 276 s each on 4 vCPUs (AMD EPYC, Intel Xeon).", "def2-TZVPD single points in PySCF, in four functionals in SMD water, and in ωB97M-V also in C-PCM and a vacuum, 6 runs (6 to 20 atoms): 39 to 1,157 s each on 4 vCPUs (AMD EPYC, Intel Xeon).", "search by a learned potential (OrbMol-v2) plus a model of solvation, 2 runs (6 to 8 atoms): 18 to 161 s each on 4 vCPUs (AMD EPYC).", "vibrations by B3LYP-D4 in C-PCM water, in PySCF, 2 runs (6 to 8 atoms): 21 to 79 s each on 4 vCPUs (AMD EPYC)."]}